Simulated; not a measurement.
{"formula": "PrFeGe3", "space_group": "I4mm", "property": "orbital make-up of the electronic states", "method": {"name": "r²SCAN, with Löwdin's projections of the states", "program": "our DFT code", "known_error": "In our tests on 61 crystals, our DFT code and VASP agreed within 0.05 eV on a centre and 1 point on a share nine times in ten, but another choice of orbitals often changes a share by 10 to 60% of itself, and typically moves a centre by 0.1 eV, or by 0.3 for an early metal's d and 0.7 for a metal's p."}, "notes": ["Our DFT code projects the states on free atoms' orbitals, made orthogonal by Löwdin's method, and our own script averages over energy, so counts and shares are approximate.", "A shell's centre is the mean energy of the middle 80% of its filled states, over all its element's atoms, and its marks are the means around their 10% and 90% points. Its count includes its share of the bonds, so a formally empty shell has one too.", "Energies are from the Fermi level, and states are counted down to −12 eV, or −17 for Pr 5d, Ge 4s and Ge 4p. A shell may have gaps between its marks, so its centre is a mean and needn't be a level. Weight in a distant band can pull a mark far out, and the centre too.", "Densities of states are of both spins, and are converged to about 5%, except beside narrow peaks and in dips. Those at the Fermi level are averaged over about 0.1 eV, so beside a steep edge they take in its tail.", "The rest of the states lies in shells that aren't named, such as most elements' outer s, or in no orbital, as between the atoms. Most metals' empty p shells aren't projected on, so their neighbours' counts and shares take in part of that weight.", "The d shell of Pr is wide enough to take in part of the neighbours' states, so its weight in the filled states and at the Fermi level can be too high.", "The remaining notes are on the crystal's structure and ground state.", "Pr is calculated as trivalent, with its 4f electrons held in the core, so their moment and levels are left out. Its PAW file is pslibrary's, regenerated with an added f projector that was set by agreement with VASP.", "r²SCAN puts the magnetic metals Cr, Fe and Co too low in energy beside many of their compounds, so one that has been made can seem unstable, most of all where that element is among its competing phases.", "r²SCAN can give a metal moments that are too large, or that the real one lacks, and can choose the wrong order."], "caution": "The crystal's structure or ground state is in some doubt; see the notes after the results.", "structure": {"cell": {"a": 4.368, "c": 9.894}, "sites": [["Pr", "2a", 0, 0, 0], ["Fe", "2a", 0, 0, 0.3301], ["Ge", "2a", 0, 0, 0.5616], ["Ge", "4b", 0, 0.5, 0.2413]], "relaxed_in": "r²SCAN", "starting_structure": "a calculated one from the Materials Project"}, "values": {"filled_shells": {"Pr 5d": {"electrons_per_atom": 2.3, "centre_eV": -2.97, "lower_mark_eV": -8.7, "upper_mark_eV": -0.6}, "Fe 3d": {"electrons_per_atom": 7.0, "centre_eV": -2.09, "lower_mark_eV": -3.8, "upper_mark_eV": -0.7}, "Ge 4s": {"electrons_per_atom": 1.5, "centre_eV": -8.52, "lower_mark_eV": -11.2, "upper_mark_eV": -3.8}, "Ge 4p": {"electrons_per_atom": 2.7, "centre_eV": -3.22, "lower_mark_eV": -7.5, "upper_mark_eV": -0.9}}, "states_at_the_fermi_level_per_eV_per_atom": 0.3, "mean_states_per_eV_per_atom_in_ranges_from_the_fermi_level": {"−1.5 to 0 eV": 0.69, "−0.3 to 0 eV": 0.37, "0 to 0.3 eV": 0.38, "0 to 1.5 eV": 0.41}, "shares_at_the_fermi_level_percent": {"Fe 3d": 38, "Ge 4p": 34, "Pr 5d": 15, "Ge 4s": 7, "the rest": 5}, "states_at_the_fermi_level_per_eV_per_atom_of_its_element": {"Pr 5d": 0.23, "Fe 3d": 0.57, "Ge 4s": 0.037, "Ge 4p": 0.17}}, "ground_state": {"method": "r²SCAN", "program": "our DFT code", "energy_above_hull_meV_per_atom": 56, "magnetic_order_without_4f_moments": "ferromagnetic"}, "notes_on_the_results": {"notes": ["Within 1.5 eV of the Fermi level the density of states, per eV and atom and averaged over about 0.1 eV, is highest (1.18) at −1.25 eV. It stays above half of that from −2.68 to −0.68 eV, which reaches beyond those 1.5 eV. Within 1.5 eV of the Fermi level it is lowest (0.30) at the Fermi level.", "The remaining notes are on the crystal's structure and ground state.", "Learned potentials relaxed some other structures of this formula and put them higher, and DFT didn't calculate them, so one may still be lower."]}, "run_times": {"this_property": ["Our DFT code, r²SCAN single point with density of states (5 atoms, 9×9×9 k-mesh, 17×17×17 k-mesh for the density of states, spin-polarised): 43 s on 16 vCPUs (AMD EPYC)."]}}